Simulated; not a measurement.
{"formula": "Na3In3GeO8", "space_group": "R-3m", "property": "electric field gradients and quadrupole couplings", "method": {"name": "r²SCAN", "program": "dft", "known_error": "In our tests on 74 crystals, 83 quadrupole couplings of various elements lay typically 10% from the measured ones, and within 25% four times in five, though small ones can be far off."}, "notes": ["The gradients are for atoms at rest. Vzz is the tensor's principal value of largest size. A coupling is the size of eQVzz/h, for the isotope's tabulated quadrupole moment Q (Stone, IAEA, INDC(NDS)-0833, 2021). A site's number counts its element's sites in the structure's order.", "Spin–orbit coupling is left out, which can move the gradients at and beside In. In our tests it moved some heavy elements' by next to nothing, and Bi's in Bi₂Se₃ by over half.", "The remaining notes are on the crystal's structure and ground state.", "The gap in r²SCAN is typically 20 to 30% too narrow, by our tests."], "structure": {"cell": {"a": 6.32, "c": 16.417}, "sites": [["Na", "9d", 0.5, 0, 0.5], ["In", "9e", 0.5, 0, 0], ["Ge", "3a", 0, 0, 0], ["O", "6c", 0, 0, 0.2629], ["O", "18h", 0.1483, 0.8517, 0.0651]], "relaxed_in": "r²SCAN", "starting_structure": "a calculated one from the Alexandria database"}, "values": {"sites": {"Na": {"Vzz_1e21_V_per_m2": -0.98, "asymmetry": 0.11, "isotope": "23Na", "quadrupole_coupling_size_MHz": 2.45, "highest_NQR_line_MHz": 1.23}, "In": {"Vzz_1e21_V_per_m2": 9.46, "asymmetry": 0.06, "Vzz_axis": "at 84° to its shortest bond (to O)", "isotope": "115In", "quadrupole_coupling_size_MHz": 177, "highest_NQR_line_MHz": 29.4}, "Ge": {"Vzz_1e21_V_per_m2": 2.24, "asymmetry": 0.0, "isotope": "73Ge", "quadrupole_coupling_size_MHz": 10.6, "highest_NQR_line_MHz": 1.77}, "O1": {"Vzz_1e21_V_per_m2": -1.0, "asymmetry": 0.0, "isotope": "17O", "quadrupole_coupling_size_MHz": 0.621, "highest_NQR_line_MHz": 0.186}, "O2": {"Vzz_1e21_V_per_m2": 5.53, "asymmetry": 0.46, "isotope": "17O", "quadrupole_coupling_size_MHz": 3.42, "highest_NQR_line_MHz": 0.988}}}, "ground_state": {"method": "r²SCAN", "program": "dft", "energy_above_hull_meV_per_atom": 34, "magnetic_order": "none"}, "notes_on_the_results": {"notes": ["Among the atoms of In, Vzz lies along 3 different directions.", "By Löwdin's projections, In's p orbital along the axis of Vzz holds 0.38 electrons, and the two across it 0.41 each on average. These counts move charge from anions to cations, so they compare only between sites with like neighbours, and to about 0.03 electron. In our tests an imbalance of under 0.2 electron followed the gradient poorly."]}, "run_times": {"this_property": ["r²SCAN single point with electric field gradients (15 atoms, 6×6×6 k-mesh): 18 s on 4 vCPUs (Intel Xeon).", "r²SCAN single point (15 atoms, 6×6×6 k-mesh): 20 s on 4 vCPUs (Intel Xeon).", "Together these used 2.5 vCPU-minutes."]}}